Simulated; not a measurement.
{"formula": "FrMgAuS2", "space_group": "Cmme", "property": "refractive index and optical absorption", "method": {"name": "r²SCAN+rVV10 by independent particles, moved to HSE06's gap, without excitons, local fields, phonons or spin–orbit coupling", "program": "dft", "known_error": "In our tests on 54 crystals with direct gaps over 1.2 eV, it missed the refractive index measured below the gap by 3% on average, while Abbe numbers were about a quarter too high, and absorption near the edge was often only half the measured."}, "notes": ["If p, d or f levels of Au form a band edge, spin–orbit coupling mixes them, which can brighten a weak or forbidden transition, though not one that parity forbids, and can shrink the spread between polarisations.", "The onsets share the error of HSE06's gap. In our tests on 150 semiconductors to which it gave 1 to 4 eV, HSE06 missed the measured gap by 0.3 eV on average, and was up to about 1 eV too narrow in ionic ones.", "Coordinates of k are in the reciprocal axes of the conventional cell.", "The remaining notes are on the crystal's structure and ground state.", "Nearly all the compounds of Fr from which the hull is built are copies of like elements' compounds, so a missing competing phase is likelier than usual.", "The gap in r²SCAN+rVV10 is typically 20 to 30% too narrow, by our tests.", "With spin–orbit coupling a gap in r²SCAN+rVV10 is usually too narrow, so it needn't be nearer the real one than the gap without."], "caution": "Some of these results are doubtful; see the notes after them.", "structure": {"cell": {"a": 6.351, "b": 14.145, "c": 6.057}, "sites": [["Fr", "4g", 0, 0.25, 0.2786], ["Mg", "4a", 0.25, 0, 0], ["Au", "4d", 0, 0, 0.5], ["S", "8m", 0, 0.1032, 0.7999]], "relaxed_in": "r²SCAN+rVV10", "starting_structure": "a guess, made by putting other elements into a structure that a learned potential had relaxed, and scaling its cell"}, "values": {"refractive_index_at_long_wavelengths": 2.2, "electronic_permittivity": 4.85, "refractive_index_at_589_nm": 2.3, "refractive_index_at_589_nm_by_polarisation": {"along a": 2.32, "along b": 2.24, "along c": 2.35}, "birefringence_at_long_wavelengths": 0.093, "birefringence_at_589_nm": 0.11, "abbe_number": 15, "onset_of_direct_absorption_at_1_per_μm_eV": 3.21, "onset_above_band_gap_eV": 0.29, "onset_of_direct_absorption_at_10_per_μm_eV": 3.97, "direct_absorption_at_589_nm_per_μm": 0, "efficiency_of_an_ideal_solar_cell_0.5_μm_thick_by_direct_absorption_percent": 3.2}, "ground_state": {"method": "r²SCAN+rVV10", "program": "dft", "energy_above_hull_meV_per_atom": 0, "magnetic_order": "none"}, "notes_on_the_results": {"notes": ["Every transition is moved up by 0.52 eV, which makes the least direct gap 2.92 eV, as in HSE06. That is also its band gap.", "The transition across r²SCAN+rVV10's least direct gap, at the zone-boundary point k = (0, 1, 0), is weak: its Kane energy 2|p|²/m is 0.70 eV, as a mean over polarisations (0.00 along a, 0.00 along b and 2.1 along c). The first transition at that point whose mean Kane energy is 1 eV or more lies 0.58 eV higher.", "Some polarisation reaches 1 per μm at 3.00 eV, and at 3.37 eV all of them do, a spread of 0.37 eV. By axis, it is first reached at 3.37 eV along a, 3.22 eV along b and 3.00 eV along c.", "Up to 10 eV, the mean ε₂, smoothed by 0.1 eV, has peaks of 4.7 at 4.6 eV and 8.9 at 6.5 eV.", "Sunlight (AM1.5G) offers 2.3 mA/cm² above the band gap of 2.92 eV, of which a film 500 nm thick on a mirror, with no reflection at its front, absorbs 1.3. With only the radiative loss of a perfect absorber with that gap, a film's efficiency would be 3.2%.", "Spin–orbit coupling, which is left out, narrows the least direct gap by 0.19 eV, and may move the onsets by as much. The Abbe number would be lower, with the edge so near to blue light."]}, "run_times": {"this_property": ["HSE06 single point with band energies (10 atoms, 36 k-points, bands at 3 k-points): 17 s on 16 vCPUs (Intel Xeon).", "r²SCAN+rVV10 single point with independent-particle optics, 2 runs (10 atoms, 64 k-points): 63 s (1 k-point for the optics, 19 empty bands) and 8.7 min (49 empty bands, k·p interpolation between the k-points) on 4 vCPUs (Intel Xeon).", "Together these used 43 vCPU-minutes."]}}